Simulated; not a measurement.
{"material": "ZrCu₅ on F-terminated diamond(111)", "family": "contacts to diamond", "design": {"semiconductor": "diamond", "face": "(111)", "contact": "ZrCu5", "termination": "F"}, "name": "ZrCu₅ on F-terminated diamond(111)", "semiconductor": "diamond", "semiconductor_face": "(111)", "contact": "ZrCu5", "contact_structure": "relaxed from COD 1524372", "contact_space_group": "F-43m", "spin": "none, so any magnetic order is left out", "terminating_element": "F", "segregated_element": null, "method": "Periodic cells of alternating semiconductor and contact, each with two interfaces and its own orientation of the contact, which takes the strain. The learned potential PET-MAD chose each cell's endings and arrangement. Our DFT code then relaxed all but the semiconductor's middle in r²SCAN (PAW, 480 eV). A barrier joins r²SCAN's Fermi level to the bulk's HSE06 band edges through the electrostatic potential in that middle, with spin–orbit coupling in the valence edge. It and the interface energy are means of the cell's two interfaces. The interface energy is against the bulk semiconductor and the strained contact, whose strain energy is the learned potential's, at the chemical potentials given, which are in the middle of any range that is left free, and against the pure element for any added atoms. That with no reservoir has each cell at the potentials that favour it least, of those that the two crystals allow. A relaxation has settled once its forces are under 0.12 eV/Å and the next step promises under 0.03 eV, or once they are under 0.35 eV/Å and two steps have gained under 0.03 eV.", "check_against_measurements": {"summary": "This method failed its comparison with measurements on such contacts. Against published hole barriers of 38 contacts on bare or terminated diamond, it was 0.62 eV off (root mean square), and 0.31 eV too high on average. The difference between two contacts or terminations was 0.66 eV off, which ties with the 0.67 eV of predicting none. Compounds and interface energies are unchecked. That comparison came before terminated faces were made to keep their order, and a rerun of most of those cases was no better. The calculated gap is 5.30 eV, against a measured 5.47 (as quoted by Baumann and Nemanich, Journal of Applied Physics 83, 2072, 1998). So these values are this method's, and aren't known to be a real contact's.", "properties": {}}, "notes": ["the interface energy includes the added atoms' binding, against their own gas or crystal, so it can be negative", "every interface is clean and at 0 K; the search lets the outer 3 to 4 Å of each crystal mix, which for a reactive metal can take up most or all of the contact, as that may be only 11 Å thick", "the search is short and can miss the lowest arrangement, and the barriers have no image lowering or band bending", "the k-mesh is shifted to leave out the zone's centre, so states at a band's very edge aren't sampled; a negative barrier means that the Fermi level lies in the band, and its size is rough", "VASP supplied the band edges' small steps from the k-mesh to the true extrema, and the spin–orbit shift", "each face has one terminating atom for each of its outer atoms, and the search favoured arrangements that keep that layer on it under the contact"], "caution": "Some of these results are doubtful; see the notes after them.", "electron_barrier_eV": 0.29, "hole_barrier_eV": 5.0, "hse06_band_gap_eV": 5.3, "interface_energy_J_per_m2": -3.94, "interface_energy_with_no_reservoir_J_per_m2": -3.79, "values_are": "means over the cells", "cells_without_a_result": 0, "barrier_standard_error_eV": 0.16, "barrier_standard_error_is": "from the 0.23 eV by which such a contact's cells usually scatter", "chemical_potentials_against_the_elements_eV": {"C": 0.0, "Zr": -0.41, "Cu": -0.08}, "cells": [{"contact_face": "(111)", "contact_strains_percent": [4.3, 4.3], "area_angstrom2": 22.0, "formula": "C72Cu15F8Zr4", "electron_barrier_eV": 0.29, "hole_barrier_eV": 5.0, "interface_energy_J_per_m2": -3.94, "rough_electron_barriers_at_the_semiconductors_upper_and_lower_faces_from_the_field_in_its_middle_eV": [0.09, 0.49], "k_mesh": [6, 6, 1], "largest_force_eV_per_angstrom": 0.127, "relaxation_settled": true, "thickest_mixed_layer_angstrom": 0.0, "contact_atoms": 19, "contact_atoms_over_3.6_angstrom_from_the_semiconductors": 19, "structure_from_the_learned_potential": {"lattice_angstrom": [[5.035, 0.0, 0.0], [-2.518, 4.361, 0.0], [1.219, 0.732, 34.876]], "species": ["Cu", "Cu", "Cu", "Cu", "Cu", "Zr", "F", "F", "F", "F", "C", "C", "C", "C", "C", "C", "C", "C", "C", "C", "C", "C", "C", "C", "C", "C", "C", "C", "C", "C", "C", "C", "C", "C", "C", "C", "C", "C", "C", "C", "C", "C", "C", "C", "C", "C", "C", "C", "C", "C", "C", "C", "C", "C", "C", "C", "C", "C", "C", "C", "C", "C", "C", "C", "C", "C", "C", "C", "C", "C", "C", "C", "C", "C", "C", "C", "C", "C", "C", "C", "C", "C", "F", "F", "F", "F", "Zr", "Cu", "Cu", "Cu", "Cu", "Cu", "Zr", "Cu", "Cu", "Cu", "Cu", "Cu", "Zr"], "cartesian_positions_angstrom": [[2.507, 0.003, -14.156], [1.251, 2.172, -14.16], [-0.001, 0.003, -14.154], [3.76, 2.182, -12.915], [1.257, 0.73, -12.26], [1.258, 3.63, -11.865], [-0.013, 2.906, -9.866], [3.775, 0.721, -9.863], [2.519, 2.896, -9.872], [1.245, 0.722, -9.852], [0.001, 2.904, -8.442], [3.772, 0.716, -8.447], [1.251, 0.717, -8.445], [2.515, 2.899, -8.446], [1.26, 3.63, -7.969], [-1.261, 3.627, -7.97], [-0.006, 1.445, -7.971], [2.512, 1.441, -7.975], [1.256, 3.633, -6.412], [-1.264, 3.627, -6.416], [-0.004, 1.449, -6.414], [2.517, 1.449, -6.42], [5.031, -0.002, -5.903], [1.258, 2.176, -5.907], [3.774, 2.172, -5.902], [-0.004, 4.358, -5.905], [2.517, 4.361, -4.363], [-1.26, 2.178, -4.367], [1.254, 2.174, -4.359], [-0.003, 4.358, -4.363], [1.257, 0.723, -3.854], [-0.004, 2.903, -3.853], [3.774, 0.725, -3.851], [2.514, 2.904, -3.856], [1.259, 0.727, -2.313], [0.0, 2.907, -2.313], [3.777, 0.727, -2.313], [2.518, 2.907, -2.313], [2.518, 1.454, -1.799], [1.259, 3.634, -1.799], [0.0, 1.454, -1.799], [-1.259, 3.634, -1.799], [2.518, 1.454, -0.257], [1.259, 3.634, -0.257], [0.0, 1.454, -0.257], [-1.259, 3.634, -0.257], [-1.259, 2.18, 0.257], [-2.518, 4.361, 0.257], [1.259, 2.18, 0.257], [0.0, 4.361, 0.257], [-1.259, 2.18, 1.799], [-2.518, 4.361, 1.799], [1.259, 2.18, 1.799], [0.0, 4.361, 1.799], [0.0, 2.907, 2.313], [1.259, 0.727, 2.313], [2.518, 2.907, 2.313], [3.777, 0.727, 2.313], [-0.0, 2.907, 3.853], [1.262, 0.724, 3.854], [2.512, 2.906, 3.857], [3.775, 0.726, 3.853], [2.516, 1.451, 4.368], [-1.261, 3.634, 4.364], [0.004, 1.451, 4.361], [1.255, 3.635, 4.368], [2.515, 1.451, 5.906], [-1.264, 3.627, 5.909], [-0.002, 1.45, 5.907], [1.257, 3.63, 5.907], [-1.262, 2.174, 6.422], [2.514, -0.002, 6.419], [2.516, 4.356, 6.418], [1.26, 2.176, 6.419], [2.512, -0.005, 7.975], [-1.258, 2.18, 7.974], [-0.002, -0.001, 7.971], [1.252, 2.177, 7.973], [2.514, 2.906, 8.448], [1.254, 0.722, 8.447], [3.773, 0.722, 8.446], [-0.002, 2.905, 8.458], [0.012, 2.906, 9.849], [1.263, 0.736, 9.867], [2.536, 2.908, 9.871], [3.763, 0.725, 9.873], [5.009, 0.008, 11.859], [1.23, 2.19, 13.002], [3.738, 2.188, 13.004], [2.485, 0.015, 13.005], [4.989, 0.009, 14.557], [-0.036, 2.916, 14.925], [2.479, 1.465, 15.41], [1.23, 3.649, 16.849], [-1.312, 3.649, 16.847], [-0.041, 1.446, 16.848], [2.469, 1.459, 18.349], [4.994, 0.007, 18.772], [-0.042, 2.914, 19.215]]}, "structure_relaxed_in_r2scan": {"lattice_angstrom": [[5.035, 0.0, 0.0], [-2.518, 4.361, 0.0], [1.222, 0.696, 36.198]], "species": ["Cu", "Cu", "Cu", "Cu", "Cu", "Zr", "F", "F", "F", "F", "C", "C", "C", "C", "C", "C", "C", "C", "C", "C", "C", "C", "C", "C", "C", "C", "C", "C", "C", "C", "C", "C", "C", "C", "C", "C", "C", "C", "C", "C", "C", "C", "C", "C", "C", "C", "C", "C", "C", "C", "C", "C", "C", "C", "C", "C", "C", "C", "C", "C", "C", "C", "C", "C", "C", "C", "C", "C", "C", "C", "C", "C", "C", "C", "C", "C", "C", "C", "C", "C", "C", "C", "F", "F", "F", "F", "Zr", "Cu", "Cu", "Cu", "Cu", "Cu", "Zr", "Cu", "Cu", "Cu", "Cu", "Cu", "Zr"], "cartesian_positions_angstrom": [[2.5, 0.07, -15.261], [1.268, 2.197, -15.271], [0.042, 0.074, -15.271], [3.799, 2.227, -13.876], [1.267, 0.782, -13.245], [1.276, 3.684, -13.095], [-0.006, 2.901, -9.832], [3.778, 0.73, -9.831], [2.519, 2.906, -9.832], [1.262, 0.726, -9.829], [-0.002, 2.904, -8.469], [3.777, 0.727, -8.468], [1.26, 0.727, -8.468], [2.518, 2.904, -8.469], [1.259, 3.632, -7.97], [-1.259, 3.633, -7.967], [0.0, 1.452, -7.965], [2.519, 1.452, -7.965], [1.26, 3.63, -6.422], [-1.259, 3.633, -6.421], [0.001, 1.452, -6.42], [2.52, 1.453, -6.419], [5.035, -0.001, -5.908], [1.26, 2.177, -5.906], [3.779, 2.18, -5.907], [0.001, 4.359, -5.908], [2.519, 4.36, -4.366], [-1.257, 2.181, -4.366], [1.26, 2.177, -4.366], [0.0, 4.36, -4.366], [1.26, 0.726, -3.851], [0.003, 2.906, -3.853], [3.777, 0.728, -3.852], [2.518, 2.906, -3.853], [1.259, 0.727, -2.313], [0.0, 2.907, -2.313], [3.777, 0.727, -2.313], [2.518, 2.907, -2.313], [2.518, 1.454, -1.799], [1.259, 3.634, -1.799], [0.0, 1.454, -1.799], [-1.259, 3.634, -1.799], [2.518, 1.454, -0.257], [1.259, 3.634, -0.257], [0.0, 1.454, -0.257], [-1.259, 3.634, -0.257], [-1.259, 2.18, 0.257], [-2.518, 4.361, 0.257], [1.259, 2.18, 0.257], [0.0, 4.361, 0.257], [-1.259, 2.18, 1.799], [-2.518, 4.361, 1.799], [1.259, 2.18, 1.799], [0.0, 4.361, 1.799], [0.0, 2.907, 2.313], [1.259, 0.727, 2.313], [2.518, 2.907, 2.313], [3.777, 0.727, 2.313], [-0.004, 2.91, 3.854], [1.256, 0.728, 3.851], [2.515, 2.911, 3.851], [3.772, 0.728, 3.852], [2.512, 1.457, 4.366], [-1.264, 3.638, 4.368], [-0.004, 1.454, 4.363], [1.255, 3.636, 4.367], [2.512, 1.458, 5.908], [-1.265, 3.638, 5.908], [-0.008, 1.457, 5.903], [1.252, 3.638, 5.907], [-1.266, 2.185, 6.42], [2.511, 0.005, 6.42], [2.509, 4.366, 6.42], [1.25, 2.184, 6.419], [2.51, 0.005, 7.969], [-1.267, 2.186, 7.968], [-0.008, 0.005, 7.968], [1.25, 2.186, 7.967], [2.508, 2.914, 8.461], [1.249, 0.732, 8.46], [3.769, 0.732, 8.462], [-0.009, 2.913, 8.468], [-0.012, 2.911, 9.838], [1.251, 0.734, 9.845], [2.506, 2.91, 9.847], [3.763, 0.734, 9.847], [5.038, 0.007, 12.276], [1.258, 2.19, 13.271], [3.763, 2.182, 13.277], [2.518, 0.024, 13.277], [4.991, 0.034, 14.879], [-0.018, 2.926, 15.187], [2.499, 1.473, 15.766], [1.244, 3.661, 17.118], [-1.301, 3.667, 17.103], [-0.023, 1.466, 17.118], [2.485, 1.481, 18.615], [5.006, 0.026, 19.026], [-0.032, 2.934, 19.482]]}}, {"contact_face": "(111)", "contact_strains_percent": [4.3, 4.3], "area_angstrom2": 22.0, "formula": "C80Cu15F8Zr4", "electron_barrier_eV": 0.3, "hole_barrier_eV": 5.0, "interface_energy_J_per_m2": -3.94, "rough_electron_barriers_at_the_semiconductors_upper_and_lower_faces_from_the_field_in_its_middle_eV": [0.08, 0.51], "k_mesh": [6, 6, 1], "largest_force_eV_per_angstrom": 0.265, "relaxation_settled": true, "thickest_mixed_layer_angstrom": 0.0, "contact_atoms": 19, "contact_atoms_over_3.6_angstrom_from_the_semiconductors": 19, "structure_from_the_learned_potential": {"lattice_angstrom": [[5.035, 0.0, 0.0], [-2.518, 4.361, 0.0], [-0.021, -0.001, 36.918]], "species": ["Cu", "Cu", "Cu", "Cu", "Cu", "Zr", "F", "F", "F", "F", "C", "C", "C", "C", "C", "C", "C", "C", "C", "C", "C", "C", "C", "C", "C", "C", "C", "C", "C", "C", "C", "C", "C", "C", "C", "C", "C", "C", "C", "C", "C", "C", "C", "C", "C", "C", "C", "C", "C", "C", "C", "C", "C", "C", "C", "C", "C", "C", "C", "C", "C", "C", "C", "C", "C", "C", "C", "C", "C", "C", "C", "C", "C", "C", "C", "C", "C", "C", "C", "C", "C", "C", "C", "C", "C", "C", "C", "C", "C", "C", "F", "F", "F", "F", "Zr", "Cu", "Cu", "Cu", "Cu", "Cu", "Zr", "Cu", "Cu", "Cu", "Cu", "Cu", "Zr"], "cartesian_positions_angstrom": [[0.0, 2.925, -16.21], [1.266, 0.739, -16.212], [3.77, 0.738, -16.211], [2.512, 2.926, -14.97], [2.514, 0.011, -14.316], [-0.003, 1.458, -13.917], [5.03, -0.004, -11.934], [3.766, 2.192, -11.935], [1.25, 2.18, -11.924], [2.518, 0.008, -11.906], [5.03, 0.006, -10.508], [3.773, 2.182, -10.506], [2.514, 0.002, -10.504], [1.25, 2.183, -10.508], [2.51, 2.909, -10.039], [-0.003, 2.91, -10.029], [3.772, 0.727, -10.031], [1.256, 0.732, -10.031], [2.513, 2.909, -8.48], [3.774, 0.731, -8.477], [-0.002, 2.909, -8.472], [1.256, 0.726, -8.472], [-1.263, 3.632, -7.965], [2.515, 1.457, -7.964], [1.257, 3.637, -7.965], [-0.002, 1.457, -7.964], [-0.002, 1.453, -6.423], [1.254, 3.64, -6.422], [-1.26, 3.636, -6.42], [2.516, 1.452, -6.421], [5.032, 0.002, -5.907], [1.255, 2.184, -5.914], [2.515, 0.001, -5.906], [3.776, 2.179, -5.91], [2.512, 4.36, -4.371], [1.255, 2.185, -4.37], [3.772, 2.18, -4.373], [-0.004, 4.361, -4.367], [1.252, 0.729, -3.862], [-0.005, 2.908, -3.857], [3.772, 0.726, -3.851], [2.514, 2.909, -3.85], [1.259, 0.727, -2.313], [0.0, 2.907, -2.313], [3.777, 0.727, -2.313], [2.518, 2.907, -2.313], [2.518, 1.454, -1.799], [1.259, 3.634, -1.799], [0.0, 1.454, -1.799], [-1.259, 3.634, -1.799], [2.518, 1.454, -0.257], [1.259, 3.634, -0.257], [0.0, 1.454, -0.257], [-1.259, 3.634, -0.257], [-1.259, 2.18, 0.257], [-2.518, 4.361, 0.257], [1.259, 2.18, 0.257], [0.0, 4.361, 0.257], [-1.259, 2.18, 1.799], [-2.518, 4.361, 1.799], [1.259, 2.18, 1.799], [0.0, 4.361, 1.799], [0.0, 2.907, 2.313], [1.259, 0.727, 2.313], [2.518, 2.907, 2.313], [3.777, 0.727, 2.313], [-0.0, 2.907, 3.85], [1.258, 0.73, 3.858], [2.516, 2.904, 3.856], [3.776, 0.727, 3.854], [1.255, 3.633, 4.364], [-1.257, 3.634, 4.36], [-0.002, 1.457, 4.36], [2.518, 1.45, 4.361], [1.26, 3.63, 5.908], [0.003, 1.453, 5.9], [-1.264, 3.637, 5.902], [2.516, 1.455, 5.901], [2.518, 4.363, 6.418], [-1.256, 2.181, 6.414], [-0.0, 4.359, 6.409], [1.259, 2.177, 6.418], [2.515, 4.356, 7.971], [3.777, 2.18, 7.969], [1.261, 2.181, 7.969], [0.001, 4.36, 7.972], [3.778, 0.73, 8.442], [-0.0, 2.903, 8.436], [1.255, 0.729, 8.444], [2.518, 2.904, 8.454], [2.521, 2.91, 9.844], [3.764, 0.727, 9.862], [0.013, 2.928, 9.857], [1.266, 0.726, 9.866], [-0.015, 1.461, 11.844], [-1.272, 3.648, 12.99], [2.5, 1.461, 12.99], [1.237, 3.648, 12.991], [-0.023, 1.472, 14.544], [2.5, 2.921, 14.912], [2.5, 0.019, 15.398], [-0.019, 0.028, 16.834], [-1.265, 2.188, 16.837], [1.226, 2.188, 16.836], [2.493, 0.016, 18.339], [-0.021, 1.466, 18.759], [2.498, 2.923, 19.203]]}, "structure_relaxed_in_r2scan": {"lattice_angstrom": [[5.035, 0.0, 0.0], [-2.518, 4.361, 0.0], [0.014, 0.005, 38.426]], "species": ["Cu", "Cu", "Cu", "Cu", "Cu", "Zr", "F", "F", "F", "F", "C", "C", "C", "C", "C", "C", "C", "C", "C", "C", "C", "C", "C", "C", "C", "C", "C", "C", "C", "C", "C", "C", "C", "C", "C", "C", "C", "C", "C", "C", "C", "C", "C", "C", "C", "C", "C", "C", "C", "C", "C", "C", "C", "C", "C", "C", "C", "C", "C", "C", "C", "C", "C", "C", "C", "C", "C", "C", "C", "C", "C", "C", "C", "C", "C", "C", "C", "C", "C", "C", "C", "C", "C", "C", "C", "C", "C", "C", "C", "C", "F", "F", "F", "F", "Zr", "Cu", "Cu", "Cu", "Cu", "Cu", "Zr", "Cu", "Cu", "Cu", "Cu", "Cu", "Zr"], "cartesian_positions_angstrom": [[-0.008, 2.95, -17.436], [1.278, 0.715, -17.426], [3.735, 0.711, -17.437], [2.493, 2.919, -16.048], [2.51, 0.004, -15.402], [-0.019, 1.462, -15.255], [5.033, -0.004, -11.898], [3.773, 2.18, -11.898], [1.271, 2.186, -11.904], [2.518, -0.001, -11.902], [5.037, 0.0, -10.528], [3.777, 2.181, -10.531], [2.517, -0.002, -10.536], [1.263, 2.181, -10.536], [2.518, 2.906, -10.028], [0.004, 2.905, -10.034], [3.774, 0.726, -10.031], [1.262, 0.73, -10.029], [2.519, 2.908, -8.482], [3.781, 0.727, -8.484], [-0.0, 2.907, -8.485], [1.257, 0.725, -8.482], [-1.258, 3.633, -7.965], [2.519, 1.452, -7.972], [1.259, 3.634, -7.97], [0.001, 1.455, -7.965], [0.002, 1.455, -6.424], [1.259, 3.633, -6.427], [-1.259, 3.633, -6.423], [2.517, 1.454, -6.427], [5.034, 0.001, -5.911], [1.26, 2.182, -5.908], [2.519, -0.0, -5.912], [3.777, 2.179, -5.909], [2.519, 4.361, -4.368], [1.261, 2.18, -4.366], [3.777, 2.179, -4.367], [-0.001, 4.362, -4.37], [1.26, 0.727, -3.854], [0.001, 2.908, -3.858], [3.776, 0.726, -3.856], [2.519, 2.908, -3.855], [1.259, 0.727, -2.313], [0.0, 2.907, -2.313], [3.777, 0.727, -2.313], [2.518, 2.907, -2.313], [2.518, 1.454, -1.799], [1.259, 3.634, -1.799], [0.0, 1.454, -1.799], [-1.259, 3.634, -1.799], [2.518, 1.454, -0.257], [1.259, 3.634, -0.257], [0.0, 1.454, -0.257], [-1.259, 3.634, -0.257], [-1.259, 2.18, 0.257], [-2.518, 4.361, 0.257], [1.259, 2.18, 0.257], [0.0, 4.361, 0.257], [-1.259, 2.18, 1.799], [-2.518, 4.361, 1.799], [1.259, 2.18, 1.799], [0.0, 4.361, 1.799], [0.0, 2.907, 2.313], [1.259, 0.727, 2.313], [2.518, 2.907, 2.313], [3.777, 0.727, 2.313], [-0.001, 2.908, 3.856], [1.258, 0.726, 3.855], [2.519, 2.908, 3.855], [3.776, 0.727, 3.855], [1.258, 3.634, 4.371], [-1.26, 3.635, 4.37], [-0.001, 1.454, 4.368], [2.516, 1.454, 4.372], [1.256, 3.635, 5.914], [-0.002, 1.456, 5.911], [-1.26, 3.636, 5.912], [2.516, 1.455, 5.916], [2.516, 4.363, 6.425], [-1.26, 2.183, 6.429], [-0.003, 4.361, 6.43], [1.255, 2.182, 6.427], [2.512, 4.365, 7.976], [3.771, 2.183, 7.98], [1.255, 2.185, 7.978], [-0.002, 4.366, 7.985], [3.775, 0.733, 8.473], [-0.006, 2.91, 8.472], [1.251, 0.732, 8.472], [2.514, 2.912, 8.474], [2.514, 2.91, 9.842], [3.765, 0.739, 9.857], [-0.018, 2.914, 9.858], [1.25, 0.732, 9.857], [-0.03, 1.483, 12.319], [-1.273, 3.67, 13.326], [2.49, 1.466, 13.326], [1.234, 3.661, 13.321], [0.022, 1.453, 14.93], [2.51, 2.924, 15.24], [2.511, 0.017, 15.819], [-0.001, 0.022, 17.176], [-1.239, 2.181, 17.159], [1.25, 2.189, 17.175], [2.529, 0.006, 18.672], [0.008, 1.462, 19.086], [2.529, 2.913, 19.539]]}}], "notes_on_the_results": {"notes": ["at electron barriers under 0.36 eV the Fermi level is inside r²SCAN's own conduction band, whose electrons may hold the barrier up", "the search could add or remove atoms at the chemical potentials given, as if from a reservoir, and the interface energy includes what that gained; had the two crystals been their only source, with pure elements left over, the same cells would give −3.79 J/m², or less if those elements reacted in turn"]}, "run_times": ["structure search with the learned potential PET-MAD, 2 runs (99 to 107 atoms): 788 to 800 s each on 16 vCPUs (AMD EPYC).", "r²SCAN relaxation in our DFT code, 2 runs (99 to 107 atoms): 394 to 476 s each on 16 vCPUs (Intel Xeon).", "r²SCAN single point in our DFT code, 2 runs (99 to 107 atoms): 261 to 392 s each on 16 vCPUs (Intel Xeon)."]}